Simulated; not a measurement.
{"formula": "SrHf(PO4)2", "space_group": "C2/m", "property": "electronic permittivity and Born charges", "method": {"name": "HSE06 perturbation theory, with the ions held, on the structure from r²SCAN", "program": "dft", "known_error": "In our tests of HSE06 on 19 crystals without moments, the electronic permittivity was typically 2% from the measured one, and at worst 35% too low."}, "notes": ["The indices and the reflectance, at normal incidence, hold well below the gap and above the vibrations, and the polarisability is by Clausius and Mossotti's relation. A single permittivity is a mean over directions, and the single index and the reflectance follow from the mean electronic permittivity. The principal indices are listed lowest first, and the birefringence is their spread.", "Tensors have x along a and y in the plane of a and b, and a Born tensor is that of the atom at its site's listed position, with a row for each direction of the field. An element's sites are numbered in the structure's order.", "The values leave out spin–orbit coupling.", "The remaining notes are on the crystal's structure and ground state.", "The gap in r²SCAN is typically 20 to 30% too narrow, by our tests."], "caution": "Some of these results are doubtful; see the notes after them.", "values": {"electronic_permittivity": 2.74, "refractive_index": 1.65, "principal_refractive_indices": [1.646, 1.653, 1.664], "birefringence": 0.017, "reflectance_below_the_gap": 0.061, "electronic_polarisability_Å3_per_formula_unit": 14.6, "electronic_permittivity_tensor": [[2.76, 0, 0.02], [0, 2.73, 0], [0.02, 0, 2.72]], "born_charges_e": [{"site": "Sr", "mean": 2.58, "tensor": [[2.45, 0, 0.1], [0, 2.33, 0], [-0.21, 0, 2.95]]}, {"site": "Hf", "mean": 5.13, "tensor": [[5.57, 0, -0.65], [0, 5.11, 0], [0.77, 0, 4.7]]}, {"site": "P", "mean": 3.82, "tensor": [[3.83, 0, 0.49], [0, 4.13, 0], [-0.26, 0, 3.51]]}, {"site": "O1", "mean": -1.99, "tensor": [[-3.17, 0, -1.15], [0, -1.15, 0], [-1.0, 0, -1.66]]}, {"site": "O2", "mean": -1.65, "tensor": [[-1.62, 0, 0.26], [0, -1.29, 0], [0.51, 0, -2.03]]}, {"site": "O3", "mean": -2.02, "tensor": [[-1.53, -0.87, 0.34], [-0.83, -2.71, 0.74], [0.23, 0.49, -1.82]]}]}, "structure": {"cell": {"a": 8.315, "b": 5.318, "c": 7.528, "beta": 92.39}, "sites": [["Sr", "2a", 0, 0, 0], ["Hf", "2c", 0, 0, 0.5], ["P", "4i", 0.3636, 0, 0.7277], ["O", "4i", 0.2358, 0, 0.575], ["O", "4i", 0.2985, 0, 0.9111], ["O", "8j", 0.0304, 0.2625, 0.2977]], "relaxed_in": "r²SCAN", "starting_structure": "a calculated one, made by putting other elements into a structure from the Materials Project or the Crystallography Open Database and relaxing it with the learned potential PET-OMat"}, "ground_state": {"method": "r²SCAN", "program": "dft", "energy_above_hull_meV_per_atom": 9, "magnetic_order": "none"}, "notes_on_the_results": {"notes": ["The structure's stability wasn't tested in HSE06. In r²SCAN a vibration at Γ is imaginary, at 32i cm⁻¹."]}, "run_times": {"this_property": ["HSE06 single point (12 atoms, 18 k-points): 8 s on 16 vCPUs (AMD EPYC).", "HSE06 DFPT permittivity and Born charges with their ground state (12 atoms, 18 k-points, further k-points of its own for the field's response): 49 s on 16 vCPUs (AMD EPYC).", "Together these used 15 vCPU-minutes."]}}